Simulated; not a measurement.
{"formula": "Ru2Si3", "space_group": "Pbcn", "property": "point defect", "of": {"defect": "Al on Si's site", "site": ["Si", "8d", 0.1792, 0.0631, 0.5869]}, "method": {"name": "HSE06 supercell at one k-point, with the atoms relaxed from where r²SCAN left them after a search in PBEsol, and corrected for its size, with r²SCAN's changes of energy in a larger supercell of 160 atoms", "program": "VASP 6.6.1, with our DFT code for the band gap and the permittivities, and pydefect 0.10.1 for the correction", "known_error": "Only two deep acceptors' levels were checked, which were 0.06 and 0.13 eV deeper than measured; those tests had no larger supercell and no relaxation in the hybrid."}, "notes": ["This method can miss carriers that trap themselves on low-spin Co in its oxides, so it may miss one on Ru here, and a shallow level may in truth be deep.", "Only the nearest neighbours are listed, so longer bonds may be left out. An element's sites are numbered in the order in which the structure lists them.", "A shallow level's depth isn't the hybrid's own, since the model takes its mass and permittivity from the study in r²SCAN.", "The remaining notes are on the crystal's structure and ground state.", "In an intermetallic compound, boride, carbide or silicide of a transition metal, the gap in r²SCAN can be too wide as well as too narrow."], "caution": "Some of these results are doubtful; see the notes after them.", "values": {"host_band_gap_eV": 1.09, "stable_charges": [0, -1], "transition_levels": [{"charges": "0/-1", "above_valence_band_eV": 0.0, "below_conduction_band_eV": 1.09, "kind": "shallow acceptor"}]}, "structure": {"cell": {"a": 11.084, "b": 8.946, "c": 5.536}, "sites": [["Ru", "4c", 0, 0.0399, 0.25], ["Ru", "4c", 0, 0.5761, 0.25], ["Ru", "8d", 0.2456, 0.1877, 0.2372], ["Si", "8d", 0.0739, 0.2062, 0.9428], ["Si", "8d", 0.1328, 0.3972, 0.3964], ["Si", "8d", 0.1792, 0.0631, 0.5869]], "relaxed_in": "r²SCAN", "starting_structure": "a calculated one from the Materials Project"}, "ground_state": {"method": "r²SCAN", "program": "our DFT code", "energy_above_hull_meV_per_atom": 0, "magnetic_order": "none"}, "notes_on_the_results": {"notes": ["Charges from +1 to −1 were calculated, in a supercell of 80 atoms whose images lie 10.5 Å apart. There, at one mean-value k-point, away from Γ, VASP relaxed 38 defect structures with PBEsol, and then, with r²SCAN, the best at each charge that the defect held. A relaxation stops, often at its first step in the second functional, once it is predicted to gain under 4 meV more in the first or 8 meV in the second, and that gain is counted. One that runs out of steps may have up to 50 meV left. The size correction (after Kumagai and Oba) uses a static permittivity of 45 to 81 by axis. Each of three sites of Si had its own search through the charges. The numbers here are for the site Si3, on which the defect costs least in r²SCAN, to within 0.05 eV, at a charge of −1.", "VASP then relaxed the perfect cell and two of the defect's structures in HSE06, on the same lattice. The perfect cell's atoms moved by up to 0.02 Å, which gained 0.05 eV, and the defect's structures were given the same moves beforehand. The valence-band top is the perfect cell's highest level, moved by r²SCAN's step from its k-point to the true top, and the gap of 1.1 eV is HSE06's by our DFT code.", "With r²SCAN, VASP also relaxed the states that are stable or nearly so in a larger supercell, of 160 atoms whose images lie 14.2 Å apart, and corrected them likewise. That changed their energies by −0.01 eV at −1. HSE06 wasn't run in that cell, and its energies at those charges are given the same changes.", "As the Fermi level rises through the gap, the defect's charge goes from 0 to −1. (0/−1) is shallow: no deeper state of its hole was found, and a hydrogen-like model with a calculated band mass of 0.3 free-electron masses binds it by under 0.01 eV. No positive state was found to be stable in the gap.", "Counting from the valence-band top, the study from r²SCAN's energies, in the same gap, has (0/−1) shallow, under 0.01 eV from the valence-band top by a hydrogen-like model.", "At a charge of −1, it has 5 Ru at 2.40 to 2.75 Å and 4 Si at 2.64 to 2.79 Å, where Si had 5 Ru at 2.35 to 2.73 Å and 4 Si at 2.63 to 2.81 Å.", "In HSE06 some of the charge is in a band at a charge of 0, so that state is left out.", "The defect's own relaxation in HSE06 gained 0.00 eV at −1.", "The levels on the other sites are only for information, and are from r²SCAN's energies in the first supercell, counted from HSE06's valence-band top. On Si2 it costs 0.08 eV more in mid-gap, and has (0/−1) shallow, under 0.01 eV from the valence-band top by a hydrogen-like model. On Si1 it costs 0.14 eV more in mid-gap, and has (0/−1) shallow, under 0.01 eV from the valence-band top by a hydrogen-like model.", "These further numbers aren't settled. A state at a charge of 0 isn't counted, since some of the charge is in a band. If it is counted, then by HSE06's own states, at 0 and −1, (0/−1) lies 0.24 eV inside the valence band. The energy of so spread a hole depends on the cell. At its one k-point, the perfect crystal's highest filled level lies 0.44 eV below the valence-band top, and the hole gains up to 0.12 eV by exchange with itself.", "The remaining notes are on the crystal's structure and ground state.", "Learned potentials relaxed some other structures of this formula and put them higher, and DFT didn't calculate them, so one may still be lower."]}, "run_times": {"this_property": ["Our DFT code, r²SCAN single point (40 atoms, 16 k-points): 28 s on 4 vCPUs (AMD EPYC).", "Our DFT code, HSE06 single point with band energies (40 atoms, 45 k-points, bands at 4 k-points): 5.8 min on 32 vCPUs (AMD EPYC).", "Our DFT code, r²SCAN single point with band energies (40 atoms, 32 k-points, bands at 4 k-points): 14 s on 16 vCPUs (AMD EPYC).", "Our DFT code, r²SCAN DFPT Γ-point phonons, permittivity and Born charges with their ground state (40 atoms, 90 k-points, further k-points of its own for the field's response): 9.1 min on 16 vCPUs (AMD EPYC).", "pydefect, finite-size charge corrections, 38 runs: 2 to 3 s each on 4 vCPUs, summing to 86 s.", "Its runs, timed or not, include those on the perfect crystal, and the semilocal search for the defect's structures."]}}